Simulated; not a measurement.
{"formula": "TaGe2", "space_group": "P6_222", "property": "vacancy", "of": {"defect": "Ge vacancy", "charge": 0}, "method": {"name": "r²SCAN supercell, relaxed in a fixed cell", "program": "dft", "known_error": "In 25 pure metals the vacancy's energy was 0.3 eV from the measured one on average and up to 1.1 eV off; no alloy or metallic compound was checked, and of magnetic compounds only two oxides, whose O vacancies were 0.3 and 0.9 eV too high."}, "notes": ["It is in a supercell of 72 atoms that repeats every 9.9 Å.", "The values leave out spin–orbit coupling."], "caution": "Some of these results are doubtful; see the notes after them.", "values": {"formation_energy_with_its_atom_put_in_its_element_eV": 0.86, "the_same_with_no_atom_moved_eV": 1.61, "element_as": "Ge (space group Fd-3m)", "change_of_net_moment_muB": 0.0}, "structure": {"cell": {"a": 4.97, "c": 6.744}, "sites": [["Ta", "3c", 0.5, 0, 0], ["Ge", "6i", 0.1636, 0.3272, 0]], "relaxed_in": "r²SCAN", "starting_structure": "a measured one from the Crystallography Open Database"}, "ground_state": {"method": "r²SCAN", "program": "dft", "energy_above_hull_meV_per_atom": 26, "magnetic_order": "none"}, "notes_on_the_results": {"notes": ["Relaxing moves the nearest atoms: 5 Ge by 0.12 to 0.28 Å inwards; 5 Ta by 0.08 Å outwards on average.", "A learned potential (PET-OMat) gave DFT its first guess, and found no other low minimum by pushing the atoms around this vacancy.", "The crystal lies above a mixture that has elemental Ge, so Ge's chemical potential in it may be above the element's, which would raise the energy by as much."]}, "run_times": {"this_property": ["The learned potential PET-OMat, relaxations of a supercell with a vacancy (71 atoms, 1 defect position): 28 s on 16 vCPUs (AMD EPYC).", "r²SCAN relaxation in a fixed cell, 2 runs (18 k-points): 73 s (72 atoms, 4 steps) and 88 s (71 atoms, 5 steps) on 16 vCPUs (AMD EPYC).", "r²SCAN single point, 4 runs (71 atoms): from 47 s (18 k-points) to 5.3 min (180 k-points) on 16 vCPUs (AMD EPYC), summing to 10 min.", "r²SCAN single point, 2 runs (9 atoms): 12 s (144 k-points) and 32 s (1,440 k-points) on 4 vCPUs (AMD EPYC).", "Together these used 3.7 vCPU-hours.", "Its runs, timed or not, include those on the perfect crystal, but not any shared ones behind its element's energy."]}}